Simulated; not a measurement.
{"formula": "AuBr", "space_group": "P4_2/ncm", "property": "Seebeck coefficient against doping and temperature", "of": {"carriers": "electrons"}, "method": {"name": "Boltzmann equation at a constant relaxation time, on HSE06's bands with spin–orbit coupling, as our own script fitted them to its levels and r²SCAN's", "program": "The DFT code and BoltzTraP2 26.3.1", "known_error": "In our only tests with gaps over 1 eV in r²SCAN, on three oxides and TiCoSb, whose gaps reach 2.2 eV, it fell short of all 14 measured coefficients, typically by a third. Our checks add no k-points between the lines that a note describes, so a value can occasionally be off by several times what they show, above all where many bands cross near an edge, as in a supercell."}, "notes": ["Each mass is that of one parabolic band with as many electrons and the same conductivity or Seebeck coefficient.", "The values without an axis are for grains of all orientations side by side.", "While one sign of carrier conducts, the coefficient depends on how the relaxation time changes with energy, and not on its length. The second set of values has scattering in proportion to the density of states, which in doped crystals missed measurements by more, nearly always falling short, and sometimes had the wrong sign.", "Doping only moves the Fermi level in the static crystal's bands, which is crude at 10²¹ per cm³. Phonon drag and polarons are left out, and whether the crystal can be so doped or so heated isn't calculated.", "The remaining notes are on the crystal's structure and ground state.", "In our tests on compounds of Rh, Ir, Pd, Pt or Au with oxygen or a halogen, the gap in r²SCAN+rVV10 was typically 30 to 50% narrower than HSE06's, which may itself be too wide."], "structure": {"origin_choice": 2, "cell": {"a": 4.156, "c": 12.6}, "sites": [["Au", "4c", 0, 0, 0.5], ["Br", "4e", 0.25, 0.25, 0.1584]], "relaxed_in": "r²SCAN+rVV10", "starting_structure": "a measured one from the Crystallography Open Database"}, "values": {"net_doping_per_cm3": [1e+18, 1e+19, 1e+20, 1e+21], "seebeck_coefficient_microvolt_per_K": {"300 K": [-465, -272, -132, -72], "600 K": [-621, -426, -251, -125], "900 K": [-714, -516, -326, -162]}, "seebeck_coefficient_with_scattering_by_density_of_states_microvolt_per_K": {"300 K": [-407, -213, -41, -17], "600 K": [-498, -302, -119, -31], "900 K": [-575, -378, -188, -56]}, "seebeck_coefficient_by_axis_microvolt_per_K": {"a": {"300 K": [-460, -268, -129, -75], "600 K": [-618, -423, -250, -127], "900 K": [-713, -516, -326, -163]}, "c": {"300 K": [-475, -282, -138, -68], "600 K": [-629, -433, -255, -122], "900 K": [-715, -518, -326, -159]}}, "conductivity_over_relaxation_time_1e18_per_ohm_m_s": {"300 K": [0.04, 0.4, 4.0, 33], "600 K": [0.038, 0.38, 3.7, 31], "900 K": [0.032, 0.32, 3.2, 28]}, "conductivity_over_relaxation_time_by_axis_1e18_per_ohm_m_s": {"a": {"300 K": [0.043, 0.43, 4.1, 33], "600 K": [0.039, 0.39, 3.7, 31], "900 K": [0.033, 0.33, 3.2, 28]}, "c": {"300 K": [0.035, 0.36, 3.8, 34], "600 K": [0.036, 0.36, 3.5, 30], "900 K": [0.031, 0.31, 3.1, 27]}}, "fermi_level_above_the_conduction_band_bottom_eV": {"300 K": [-0.07, -0.01, 0.09, 0.25], "600 K": [-0.21, -0.09, 0.04, 0.23], "900 K": [-0.4, -0.22, -0.03, 0.19]}, "conductivity_mass_in_electron_masses": {"300 K": [0.7, 0.7, 0.7, 0.84], "600 K": [0.75, 0.75, 0.77, 0.91], "900 K": [0.87, 0.87, 0.89, 1.0]}, "seebeck_mass_in_electron_masses": {"300 K": [0.8, 0.81, 1.1, 2.5], "600 K": [1.3, 1.4, 1.6, 2.4], "900 K": [1.8, 1.8, 1.9, 2.3]}, "highest_power_factor_over_relaxation_time_1e10_W_per_m_K2_s": {"300 K": 18, "600 K": 49, "900 K": 72}, "doping_at_that_power_factor_per_cm3": {"300 K": 1e+21, "600 K": 1e+21, "900 K": 1e+21}, "seebeck_coefficient_at_that_power_factor_microvolt_per_K": {"300 K": -72, "600 K": -125, "900 K": -162}, "with_a_coefficient_of_at_least_100_microvolt_per_K": {"highest_power_factor_over_relaxation_time_1e10_W_per_m_K2_s": {"300 K": 13}, "doping_at_that_power_factor_per_cm3": {"300 K": 4e+20}, "seebeck_coefficient_at_that_power_factor_microvolt_per_K": {"300 K": -100}}, "gap_of_these_bands_eV": 2.47}, "ground_state": {"method": "r²SCAN+rVV10", "program": "dft", "energy_above_hull_meV_per_atom": 8, "magnetic_order": "none"}, "notes_on_the_results": {"notes": ["The bands are r²SCAN's, corrected by a fit to HSE06's own levels at 45 k-points. Near the edges the fit misses a point that is left out of it by about 5 meV, on average.", "The bands have a gap of 2.47 eV, against a gap of 1.75 eV in r²SCAN with spin–orbit coupling.", "The sums count the calculated bands' states within 1.2 eV of the band edges, with BoltzTraP2's limit on the Fermi function's argument (fd._FD_XMAX) set to 60. For the second set, our script finds the mean squared velocity at each energy in bins of 0.005 meV, on up to eight randomly shifted k-meshes.", "BoltzTraP2 interpolated the bands from 613 k-points that symmetry leaves distinct, and misses further points near the edges by about 1 meV. The crystal's lattice planes lie up to 12.6 Å apart, so each k-point near a band edge was put on a line of 12 across the zone, at right angles to those planes. As a check, the sums were repeated with lines of half as many, and with a Fourier series that is smoother from one line to the next, each time with other random shifts. That changes the given tables of Seebeck coefficients and conductivities by 5% or less, with a coefficient's size taken as at least 86 μV/K and at most 500.", "The highest power factor is sought among the dopings of 10¹⁷ to 10²¹ per cm³ that give the coefficient the carriers' own sign, and leave the Fermi level within 0.5 eV of the gap. At 300, 600 and 900 K it is still rising at one of those limits. At 300 K its coefficient is under 100 μV/K in size, so the carriers' own conduction of heat would leave a poor thermoelectric.", "The remaining notes are on the crystal's structure and ground state.", "An estimate puts this formula's other structure higher. It rests on a stored DFT result in the DFT code's r²SCAN+D4, shifted by a fit to the scale of the DFT code's r²SCAN+rVV10. Only the shift depends on a structure that a learned potential relaxed."]}, "run_times": {"this_property": ["r²SCAN single point, 2 runs (8 atoms): 7 s (50 k-points) and 8 s (243 k-points) on 4 vCPUs (AMD EPYC).", "r²SCAN single point with band energies, 6 runs (8 atoms, 50 k-points): from 5 s to 7 s (both of those: bands at 6 k-points) on 4 vCPUs (AMD EPYC), summing to 36 s.", "r²SCAN+SOC single point with band energies, 7 runs (8 atoms, 50 k-points): from 10 s (bands at 26 k-points) to 26 s (bands at 77 k-points) on 16 vCPUs (AMD EPYC), summing to 2.0 min.", "r²SCAN+SOC single point with band energies, 3 runs (8 atoms, 50 k-points): from 15 s (bands at 6 k-points) to 19 s (bands at 10 k-points) on 4 vCPUs (AMD EPYC), summing to 49 s.", "Gaussian-process model of a hybrid's correction to the bands, 3 runs: 2 s each on 4 vCPUs (AMD EPYC), summing to 6 s.", "HSE06+SOC single point with band energies, 2 runs (8 atoms, 16 k-points, light settings): 95 s (bands at 22 k-points) and 96 s (bands at 17 k-points) on 16 vCPUs (AMD EPYC).", "r²SCAN+SOC single point with band energies, 2 runs (8 atoms, 50 k-points): 12 s (bands at 114 k-points) and 13 s (bands at 115 k-points) on 16 vCPUs (Intel Xeon).", "BoltzTraP2, band interpolation and Boltzmann transport, 3 runs (8 atoms, 10 bands): from 33 s (613 irreducible k-points) to 60 s (511 irreducible k-points) on 4 vCPUs (AMD EPYC), summing to 2.5 min.", "Together these used 1.8 vCPU-hours."]}}